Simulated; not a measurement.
{"formula": "InNbO4", "space_group": "Pnc2", "property": "electronic permittivity and Born charges", "method": {"name": "HSE06 perturbation theory, with the ions held, on the structure from r²SCAN", "program": "dft", "known_error": "In our tests of HSE06 on 19 crystals without moments, the electronic permittivity was typically 2% from the measured one, and at worst 35% too low."}, "notes": ["The indices and the reflectance, at normal incidence, hold well below the gap and above the vibrations, and the polarisability is by Clausius and Mossotti's relation. A single permittivity is a mean over directions, and the single index and the reflectance follow from the mean electronic permittivity. The principal indices are listed lowest first, and the birefringence is their spread.", "Tensors have x along a and y in the plane of a and b, and a Born tensor is that of the atom at its site's listed position, with a row for each direction of the field. An element's sites are numbered in the structure's order.", "The structure's stability wasn't tested in HSE06.", "The remaining notes are on the crystal's structure and ground state.", "In a wide-gap oxide of Ti, V, Nb, Ta, Mo or W, the gap in r²SCAN is typically 0 to 15% below the measured edge of absorption, by our tests."], "caution": "The crystal's structure or ground state is in some doubt; see the notes after the results.", "structure": {"cell": {"a": 5.2, "b": 4.831, "c": 5.808}, "sites": [["In", "2a", 0, 0, 0], ["Nb", "2b", 0.5, 0, 0.3729], ["O", "4c", 0.1947, 0.2097, 0.2873], ["O", "4c", 0.3434, 0.7424, 0.5695]], "relaxed_in": "r²SCAN", "starting_structure": "a guess, made by putting other elements into a known structure and scaling its cell"}, "values": {"electronic_permittivity": 4.53, "refractive_index": 2.13, "principal_refractive_indices": [2.054, 2.155, 2.17], "birefringence": 0.116, "reflectance_below_the_gap": 0.13, "electronic_polarisability_Å3_per_formula_unit": 9.41, "electronic_permittivity_tensor": [[4.65, 0, 0], [0, 4.71, 0], [0, 0, 4.22]], "born_charges_e": [{"site": "In", "mean": 3.83, "tensor": [[4.48, 0.58, 0], [-0.11, 3.67, 0], [0, 0, 3.33]]}, {"site": "Nb", "mean": 6.22, "tensor": [[5.78, -0.53, 0], [0.28, 7.05, 0], [0, 0, 5.84]]}, {"site": "O1", "mean": -2.44, "tensor": [[-3.11, 1.02, -0.49], [1.17, -2.27, -0.03], [-0.37, -0.14, -1.94]]}, {"site": "O2", "mean": -2.58, "tensor": [[-2.02, -0.75, 0.28], [-0.94, -3.09, 1.59], [0.46, 1.49, -2.65]]}]}, "ground_state": {"method": "r²SCAN", "program": "dft", "energy_above_hull_meV_per_atom": 24, "magnetic_order": "none"}, "notes_on_the_results": {"notes": ["The remaining notes are on the crystal's structure and ground state.", "The crystal lies 24 meV per atom above another structure of this formula, a measured one (COD 1524100) in space group P2/c."]}, "run_times": {"this_property": ["HSE06 single point (12 atoms, 3×3×3 k-mesh): 10 s on 16 vCPUs (AMD EPYC).", "HSE06 DFPT permittivity and Born charges with their ground state (12 atoms, 3×3×3 k-mesh, further k-points of its own for the field's response): 30 s on 16 vCPUs (AMD EPYC).", "Together these used 11 vCPU-minutes."]}}